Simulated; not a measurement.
{"formula": "LaAg3", "space_group": "Pmmn", "property": "orbital make-up of the electronic states", "method": {"name": "r²SCAN, with Löwdin's projections of the states", "program": "our DFT code", "known_error": "In our tests on 61 crystals, our DFT code and VASP agreed within 0.05 eV on a centre and 1 point on a share nine times in ten, but another choice of orbitals often changes a share by 10 to 60% of itself, and typically moves a centre by 0.1 eV, or by 0.3 for an early metal's d and 0.7 for a metal's p."}, "notes": ["Our DFT code projects the states on free atoms' orbitals, made orthogonal by Löwdin's method, and our own script averages over energy, so counts and shares are approximate.", "A shell's centre is the mean energy of the middle 80% of its filled states, over all its element's atoms, and its marks are the means around their 10% and 90% points. Its count includes its share of the bonds, so a formally empty shell has one too.", "Energies are from the Fermi level, and states are counted down to −12 eV, or −17 for La 5d. A shell may have gaps between its marks, so its centre is a mean and needn't be a level. Weight in a distant band can pull a mark far out, and the centre too.", "Densities of states are of both spins, and are converged to about 5%, except beside narrow peaks and in dips. Those at the Fermi level are averaged over about 0.1 eV, so beside a steep edge they take in its tail.", "The rest of the states lies in shells that aren't named, such as most elements' outer s, or in no orbital, as between the atoms. Most metals' empty p shells aren't projected on, so their neighbours' counts and shares take in part of that weight.", "The d shell of La is wide enough to take in part of the neighbours' states, so its weight in the filled states and at the Fermi level can be too high.", "The f shell of La is empty in the free atom, so its count is mixed in from other states, and its weight in the filled states and at the Fermi level depends much on the projection."], "caution": "The crystal's structure or ground state is in some doubt; see the notes after the results.", "values": {"filled_shells": {"La 5d": {"electrons_per_atom": 2.3, "centre_eV": -2.11, "lower_mark_eV": -5.6, "upper_mark_eV": -0.3}, "La 4f": {"electrons_per_atom": 0.1, "centre_eV": -2.5, "lower_mark_eV": -5.6, "upper_mark_eV": -0.2}, "Ag 4d": {"electrons_per_atom": 9.8, "centre_eV": -5.01, "lower_mark_eV": -6.0, "upper_mark_eV": -4.1}}, "states_at_the_fermi_level_per_eV_per_atom": 0.45, "mean_states_per_eV_per_atom_in_ranges_from_the_fermi_level": {"−1.5 to 0 eV": 0.44, "−0.3 to 0 eV": 0.37, "0 to 0.3 eV": 0.66, "0 to 1.5 eV": 0.76}, "shares_at_the_fermi_level_percent": {"La 5d": 54, "Ag 4d": 6, "La 4f": 5, "the rest": 35}, "states_at_the_fermi_level_per_eV_per_atom_of_its_element": {"La 5d": 0.97, "La 4f": 0.097, "Ag 4d": 0.036}}, "structure": {"origin_choice": 2, "cell": {"a": 4.902, "b": 6.541, "c": 5.698}, "sites": [["La", "2a", 0.25, 0.25, 0.1443], ["Ag", "2b", 0.25, 0.75, 0.2488], ["Ag", "4e", 0.25, 0.0223, 0.6464]], "relaxed_in": "r²SCAN", "starting_structure": "a calculated one from the Alexandria database"}, "ground_state": {"method": "r²SCAN", "program": "our DFT code", "energy_above_hull_meV_per_atom": 58, "magnetic_order": "none"}, "notes_on_the_results": {"notes": ["Within 1.5 eV of the Fermi level the density of states, per eV and atom and averaged over about 0.1 eV, is highest (1.23) at the upper end of that range. Within 1.5 eV of the Fermi level it is lowest (0.34) at the lower end of that range.", "The remaining notes are on the crystal's structure and ground state.", "Another structure of this formula, one from OQMD in space group Cmcm, lies 52 meV per atom below the crystal."]}, "run_times": {"this_property": ["Our DFT code, r²SCAN single point with density of states (8 atoms, 252 k-points, 1,680-point k-mesh for the density of states): 49 s on 16 vCPUs (Intel Xeon)."]}}